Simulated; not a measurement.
{"formula": "Ba2YbTaO6", "space_group": "Fm-3m", "property": "the electronic and static permittivities, Born charges and optical vibrations at Γ", "method": {"name": "the dielectric response, starting from the crystal as relaxed in r²SCAN+D3", "program": "our DFT code", "in_general": "Perturbation theory gives the electronic permittivity and, except in most magnets, the Born charges. Where it can't take the ground state's functional, another stands in. Harmonic vibrations give the ions' part. Against measurements, r²SCAN's electronic permittivity was typically 5% off (HSE06's 2%), at worst 31% high or 66% low, and the top frequency 3%. Across 120 crystals, r²SCAN's static permittivity was typically 4% off below 20, and 21% above. Our DFT code gives the electrons' response and force constants. A repeat uses VASP. Our own scripts take slopes where runs give only forces or Berry phases, impose symmetry and sum rules, find the modes, and apply Gonze and Lee's formulas."}, "values": {"electronic_permittivity": null, "static_permittivity": null, "refractive_index": null, "birefringence": null, "lowest_optical_vibration_at_Γ_in_cm⁻¹": null, "highest_vibration_at_Γ_without_the_longitudinal_shift_in_cm⁻¹": null, "highest_vibration_at_Γ_with_the_longitudinal_shift_in_cm⁻¹": null}, "structure": {"cell": {"a": 8.376}, "sites": [["Ba", "8c", 0.25, 0.25, 0.25], ["Yb", "4a", 0, 0, 0], ["Ta", "4b", 0.5, 0.5, 0.5], ["O", "24e", 0.2624, 0, 0]], "relaxed_in": "r²SCAN+D3", "starting_structure": "a measured one from the Crystallography Open Database"}, "notes_on_the_results": {"notes": ["Permittivity: no result. This run in r²SCAN+D3, on its own k-mesh, didn't regain the gap that the ground state's run has."]}, "run_times": {"this_calculation": ["Our DFT code, r²SCAN+D3 finite-difference Γ-point phonons with their ground state, stopped by an error (10 atoms, 196 k-points, spin-polarised): 14 s on 16 vCPUs (AMD EPYC)."]}}